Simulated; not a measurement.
{"formula": "CrF3", "space_group": "Pnma", "property": "effective masses", "method": {"name": "r²SCAN+U without spin–orbit coupling or phonons, as the bare bands' conductivity masses, averaged over each edge's carriers at 300 K", "program": "The DFT code and BoltzTraP2 26.3.1"}, "notes": ["A carrier's mass is the harmonic mean over directions.", "The distance to the next band is the least at one k-point, among the states within 0.1 eV of the edge.", "The moments are held in their order, which a real crystal may have lost at 300 K. Another order, even of nearly the same energy, can halve or double a heavy mass.", "These masses can depend strongly on the U, and with the same U two codes differed by a quarter in one of our tests. Real carriers in such a crystal may hop as small polarons, which are left out.", "The remaining notes are on the crystal's structure and ground state.", "In our tests on five chlorides and bromides, the gap in r²SCAN with a U was up to 1.5 eV too narrow. We have tested no fluoride, whose gap may be several eV too narrow.", "r²SCAN+U can choose the wrong magnetic order, or give one to a crystal that really has none."], "caution": "Some of these results are doubtful; see the notes after them.", "values": {"electron_mass_mₑ": 1.7, "electron_masses_by_direction_mₑ": {"along b": 1.6, "along a": 1.7, "along c": 1.9}, "electron_density_of_states_mass_mₑ": 7.8, "effective_density_of_conduction_states_at_300_K_per_cm3": 5.4e+20, "conduction_bottom_at": "Γ", "distance_to_the_next_conduction_band_of_its_spin_eV": 0.0, "hole_mass_mₑ": 10, "hole_masses_by_direction_mₑ": {"along b": 6.5, "along a": 13, "along c": 15}, "hole_density_of_states_mass_mₑ": 13, "effective_density_of_valence_states_at_300_K_per_cm3": 1.1e+21, "valence_top_at": "Γ", "distance_to_the_next_valence_band_of_its_spin_eV": 0.0}, "structure": {"cell": {"a": 5.26, "b": 7.278, "c": 4.994}, "sites": [["Cr", "4a", 0, 0, 0], ["F", "4c", 0.0267, 0.25, 0.1164], ["F", "8d", 0.1935, 0.0574, 0.6871]], "relaxed_in": "r²SCAN+U (U = 1 eV on Cr)", "starting_structure": "a calculated one from the Alexandria database"}, "ground_state": {"method": "r²SCAN+U", "program": "dft", "energy_above_hull_meV_per_atom": 5, "magnetic_order": "antiferromagnetic"}, "notes_on_the_results": {"notes": ["Two bands of one spin meet at the conduction bottom, to within 5 meV.", "The remaining notes are on the crystal's structure and ground state.", "The crystal lies 5 meV per atom above another structure of this formula, a measured one (COD 2102652) in space group R-3c."], "on_the_method": {"known_error": "We have no test on magnets or on bands as narrow as its holes', whose masses depend strongly on the functional and the U, and whose real carriers often hop as small polarons."}}, "run_times": {"this_property": ["r²SCAN+U single point with band energies, 5 runs (16 atoms, 200 k-points, spin-polarised): from 16 s (bands at 90 k-points) to 28 s (bands at 320 k-points) on 16 vCPUs (AMD EPYC), summing to 1.9 min.", "BoltzTraP2, band interpolation and Boltzmann transport (16 atoms, 20 bands, 607 irreducible k-points): 13 s on 4 vCPUs (Intel Xeon).", "Together these used 31 vCPU-minutes."]}}